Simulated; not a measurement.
{"formula": "Hf5Fe4Ir", "space_group": "P4/mmm", "property": "altermagnetism and spin splitting", "method": {"name": "r²SCAN", "program": "dft", "known_error": "Its classing of a given order agreed with a second analysis for all 137 antiferromagnets in our tests, so it is as sure as the calculated order and structure."}, "notes": ["The values leave out spin–orbit coupling.", "The remaining notes are on the crystal's structure and ground state.", "r²SCAN puts the magnetic metals Cr, Fe and Co too low in energy beside many of their compounds, so one that has been made can seem unstable, most of all where that element is among its competing phases.", "r²SCAN can give a metal moments that are too large, or that the real one lacks, and can choose the wrong order."], "caution": "The crystal's structure or ground state is in some doubt; see the notes after the results.", "structure": {"cell": {"a": 3.154, "c": 15.979}, "sites": [["Hf", "1a", 0, 0, 0], ["Hf", "2g", 0, 0, 0.1961], ["Hf", "2g", 0, 0, 0.3924], ["Fe", "2h", 0.5, 0.5, 0.0989], ["Fe", "2h", 0.5, 0.5, 0.2983], ["Ir", "1d", 0.5, 0.5, 0.5]], "relaxed_in": "r²SCAN", "starting_structure": "a calculated one from the Alexandria database"}, "values": {"is_altermagnet": false, "largest_spin_moment_within_a_sphere_μB": 1.23}, "ground_state": {"method": "r²SCAN", "program": "dft", "energy_above_hull_meV_per_atom": 77, "magnetic_order": "antiferromagnetic"}, "notes_on_the_results": {"notes": ["In the calculated order, spins are opposed in half of the Fe2–Fe2 pairs at 3.15 Å and in 2/5 of the Fe1–Fe1 pairs at 3.16 Å. An element's sites are numbered as they come in the structure. The real crystal's pattern can be another.", "It isn't an altermagnet, since a translation takes one spin's atoms to the other's, which makes the two spins' bands the same at every k-point. None of the orders that were searched is one.", "The remaining notes are on the crystal's structure and ground state.", "In its magnetic order, a distortion strains the crystal by up to 0.8%, which is averaged out in the structure that is given."]}}